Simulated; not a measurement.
{"formula": "VMn4Co10Si5", "space_group": "R-3m", "property": "magnetic moments under pressure", "method": {"name": "r²SCAN, from cells of slightly less and more volume with the shape and atoms relaxed, at 0 K", "program": "dft", "known_error": "In our tests of r²SCAN on three strongly magnetic metals, the net moment's fall with pressure was within 12% of the measured one in two of them, but three times too small in YFe₂, and in 29 crystals whose d ln m/d ln V was 1 or more, another meta-GGA found no magnetic order in half, and typically differed by a factor of two in the rest."}, "notes": ["The remaining notes are on the crystal's structure and ground state.", "r²SCAN can give a metal moments that are too large, or that the real one lacks, and can choose the wrong order."], "values": {"log_moment_slope_with_log_volume": 0.28, "hydrostatic_bulk_modulus_GPa": 233}, "structure": {"cell": {"a": 3.961, "c": 48.437}, "sites": [["V", "3a", 0, 0, 0], ["Mn", "6c", 0, 0, 0.1999], ["Mn", "6c", 0, 0, 0.4002], ["Co", "6c", 0, 0, 0.0493], ["Co", "6c", 0, 0, 0.15], ["Co", "6c", 0, 0, 0.2501], ["Co", "6c", 0, 0, 0.3494], ["Co", "6c", 0, 0, 0.45], ["Si", "3b", 0, 0, 0.5], ["Si", "6c", 0, 0, 0.1004], ["Si", "6c", 0, 0, 0.2992]], "relaxed_in": "r²SCAN", "starting_structure": "a guess, made by putting other elements into another crystal's structure, and relaxing or resizing it with learned potentials"}, "ground_state": {"method": "r²SCAN", "program": "dft", "energy_above_hull_meV_per_atom": 0, "magnetic_order": "ferromagnetic"}, "notes_on_the_results": {"notes": ["With 2% less and more volume (steps of 0.02 in ln V), and the shape and atoms relaxed, in the same magnetic order, the pressure changes by +4.89 and −4.45 GPa, which is a bulk modulus of 233 GPa. Each 1% of volume changes a by 0.33% and c by 0.34%.", "The integral of the spin density's size, which is 1.31 μB per atom, changes by −0.55% when squeezed and by +0.57% when stretched, so d ln m/d ln V is 0.28. The net moment doesn't change."]}, "run_times": {"this_property": ["r²SCAN relaxation in a fixed cell, 5 runs (20 atoms, 400 k-points, spin-polarised): from 33 s (1 step) to 78 s (2 steps) on 16 vCPUs (Intel Xeon), summing to 5.1 min."]}}